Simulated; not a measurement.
{"formula": "Cs2LiTlCl6", "space_group": "Fm-3m", "property": "phonon spectrum", "method": {"name": "harmonic phonons by finite displacements in r²SCAN+rVV10", "program": "The DFT code for the forces and phonopy 4.13 for the interpolation, with our own scripts for the force constants and sums", "known_error": "In our tests of r²SCAN on insulators without moments, the highest optical frequency at Γ, without any longitudinal shift, was typically 1.3% from the measured one (91 crystals) and the entropy at 298 K 1.2% (62), with nine in ten within about 6 and 4%, but one soft polar mode was 30% too low."}, "notes": ["The force constants are from frozen waves at 6 distinct wavevectors, on a superlattice that is at least 20 Å across.", "The LO–TO splitting is from Born charges and ε∞ found by perturbation theory with r²SCAN.", "The optical frequencies at Γ are without the shift of the longitudinal modes.", "The sums over the modes are given whether or not the crystal survives to each temperature, and leave out anharmonicity and thermal expansion.", "An instability between the calculated wavevectors could be missed, as could a weak one to a uniform strain.", "The Debye temperature is that of a Debye spectrum with the same mean frequency, and can lie far from the usual one, which rests on the sound waves.", "The dispersion's lines are in the reciprocal axes of the conventional cell, and run from Γ up to the wave that doubles the primitive cell. A point with * is interpolated, which is least sure for the lowest branches, and can make a real mode imaginary. At ζ = 0 the longitudinal modes have their shift for that direction.", "The vibrations are calculated without spin–orbit coupling, which can shift them with such heavy atoms.", "The remaining notes are on the crystal's structure and ground state.", "The gap of a halide in r²SCAN+rVV10 is typically 25 to 35% too narrow, by our tests."], "structure": {"cell": {"a": 10.329}, "sites": [["Cs", "8c", 0.25, 0.25, 0.25], ["Li", "4a", 0, 0, 0], ["Tl", "4b", 0.5, 0.5, 0.5], ["Cl", "24e", 0.2488, 0, 0]], "relaxed_in": "r²SCAN+rVV10", "starting_structure": "a calculated one from the Materials Project"}, "values": {"has_imaginary_modes": false, "highest_frequency_cm-1": 288, "optical_frequencies_at_gamma_cm-1": [54, 54, 54, 54, 54, 54, 59, 59, 59, 97, 97, 97, 98, 98, 98, 135, 135, 135, 142, 142, 206, 206, 206, 233, 233, 233, 274], "highest_longitudinal_frequency_at_gamma_cm-1": 278, "frequencies_at_zone_boundary_cm-1": {"L": [38, 38, 45, 45, 55, 59, 66, 66, 73, 74, 76, 76, 85, 99, 99, 116, 116, 123, 123, 132, 136, 153, 153, 206, 206, 216, 216, 219, 271, 288], "X": [47, 47, 48, 48, 54, 57, 60, 60, 62, 66, 95, 95, 97, 97, 102, 107, 107, 115, 115, 122, 141, 143, 197, 200, 200, 231, 235, 235, 239, 263]}, "dispersion_cm-1": {"(ζ, 0, 0)": {"ζ = 0": [0, 0, 0, 54, 54, 54, 54, 54, 54, 59, 59, 59, 97, 97, 97, 98, 98, 135, 135, 135, 139, 142, 142, 206, 206, 227, 233, 233, 274, 278], "ζ = 1/2": [30, 30, 45, 53, 53, 54, 55, 60, 60, 70, 73, 73, 97, 97, 100, 101, 101, 128, 128, 131, 138, 143, 174, 203, 203, 212, 234, 234, 263, 275], "ζ = 1": [47, 47, 48, 48, 54, 57, 60, 60, 62, 66, 95, 95, 97, 97, 102, 107, 107, 115, 115, 122, 141, 143, 197, 200, 200, 231, 235, 235, 239, 263]}, "(ζ, ζ, 0)": {"ζ = 0": [0, 0, 0, 54, 54, 54, 54, 54, 54, 59, 59, 59, 97, 97, 97, 98, 98, 135, 135, 135, 139, 142, 142, 206, 206, 227, 233, 233, 274, 278], "ζ = 1/2": [33, 41, 51, 51, 53, 56, 62, 63, 70, 71, 76, 77, 91, 101, 102, 106, 107, 122, 128, 134, 134, 152, 164, 201, 206, 214, 216, 235, 266, 279], "ζ = 1": [47, 47, 48, 48, 54, 57, 60, 60, 62, 66, 95, 95, 97, 97, 102, 107, 107, 115, 115, 122, 141, 143, 197, 200, 200, 231, 235, 235, 239, 263]}, "(ζ, ζ, ζ)": {"ζ = 0": [0, 0, 0, 54, 54, 54, 54, 54, 54, 59, 59, 59, 97, 97, 97, 98, 98, 135, 135, 135, 139, 142, 142, 206, 206, 227, 233, 233, 274, 278], "ζ = 1/4*": [23, 23, 44, 51, 51, 55, 60, 60, 62, 64, 69, 69, 93, 95, 95, 104, 104, 131, 131, 134, 137, 151, 151, 202, 202, 223, 227, 227, 271, 284], "ζ = 1/2": [38, 38, 45, 45, 55, 59, 66, 66, 73, 74, 76, 76, 85, 99, 99, 116, 116, 123, 123, 132, 136, 153, 153, 206, 206, 216, 216, 219, 271, 288]}}, "density_of_states": {"bin_width_cm-1": 20, "percent_of_modes": [0, 4, 18, 16, 11, 11, 11, 4, 2, 3, 8, 7, 1, 5, 1]}, "mean_frequency_cm-1": 122, "mean_frequency_by_element_cm-1": {"Cs": 56, "Li": 199, "Tl": 90, "Cl": 136}, "debye_temperature_of_the_mean_frequency_K": 234, "widest_gap_cm-1": 0, "zero_point_energy_meV_per_atom": 22.7, "vibrational_free_energy_meV_per_atom": {"50 K": 21, "100 K": 14, "200 K": -13, "298 K": -52, "600 K": -216, "1000 K": -493}, "vibrational_entropy_J_per_K_mol_atoms": {"50 K": 7.8, "100 K": 18.6, "200 K": 33.4, "298 K": 42.8, "600 K": 59.9, "1000 K": 72.6}, "isochoric_heat_capacity_J_per_K_mol_atoms": {"50 K": 12.0, "100 K": 19.0, "200 K": 23.0, "298 K": 24.0, "600 K": 24.7, "1000 K": 24.9}, "isochoric_specific_heat_at_298_K_J_per_g_K": 0.348, "mean_on_site_force_constant_N_per_m": {"Cs": 27, "Li": 17, "Tl": 148, "Cl": 48}, "rms_displacement_along_one_axis_at_298_K_Å": {"Cs": 0.15, "Li": 0.196, "Tl": 0.11, "Cl": 0.154}, "rms_displacement_along_one_axis_at_0_K_Å": {"Cs": 0.05, "Li": 0.115, "Tl": 0.036, "Cl": 0.066}}, "ground_state": {"method": "r²SCAN+rVV10", "program": "dft", "energy_above_hull_meV_per_atom": 0, "magnetic_order": "none"}, "notes_on_the_results": {"notes": ["The zone's boundary is listed only where a wave doubles the cell. The softest mode there has 46% of its kinetic energy on Cs, 27% on Tl and 27% on Cl, and moves the atoms mostly across the wavevector. Cs moves furthest.", "The spectrum has no gap wider than 6 cm⁻¹."]}, "run_times": {"this_property": ["r²SCAN+rVV10 single point (10 atoms, 128 k-points): 5 s on 4 vCPUs (AMD EPYC).", "r²SCAN+rVV10 single point, 24 runs: from 5 s (10 atoms, 128 k-points) to 53 s (40 atoms, 32 k-points) on 16 vCPUs, summing to 10 min.", "r²SCAN DFPT permittivity and Born charges with their ground state (10 atoms, 4×4×4 k-mesh, further k-points of its own for the field's response): 10 s on 4 vCPUs (AMD EPYC).", "phonopy, phonon spectrum and thermal properties from given force constants (10 atoms): 3 s on 4 vCPUs (AMD EPYC).", "phonopy, phonon density of states from given force constants (10 atoms): 3 s on 4 vCPUs (AMD EPYC).", "phonopy, phonon dispersion from given force constants (10 atoms): 2 s on 4 vCPUs (AMD EPYC).", "Together these used 2.8 vCPU-hours."]}}